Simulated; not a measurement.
{"formula": "CsNdZnTe3", "space_group": "Cmcm", "property": "orbital make-up of the electronic states", "method": {"name": "r²SCAN+rVV10, with Löwdin's projections of the states", "program": "our DFT code", "known_error": "In our tests on 61 crystals, our DFT code and VASP agreed within 0.05 eV on a centre and 1 point on a share nine times in ten, but another choice of orbitals often changes a share by 10 to 60% of itself, and typically moves a centre by 0.1 eV, or by 0.3 for an early metal's d and 0.7 for a metal's p."}, "notes": ["Our DFT code projects the states on free atoms' orbitals, made orthogonal by Löwdin's method, and our own script averages over energy, so counts and shares are approximate.", "A shell's centre is the mean energy of the middle 80% of its filled states, over all its element's atoms, and its marks are the means around their 10% and 90% points. Its count includes its share of the bonds, so a formally empty shell has one too.", "In our tests against measurement (in arXiv:1505.05245 and arXiv:2007.11150), r²SCAN put the d states of Zn and Cd 1.6 to 3.2 eV too high.", "Energies are from the valence-band top, and states are counted down to −17 eV. A shell may have gaps between its marks, so its centre is a mean and needn't be a level. Weight in a distant band can pull a mark far out, and the centre too.", "The shares of the highest filled and the lowest empty state are means over any states that are degenerate with them. Those within 0.3 eV can differ, since a flatter band nearby can outweigh that state.", "The rest of the states lies in shells that aren't named, such as most elements' outer s, or in no orbital, as between the atoms. Most metals' empty p shells aren't projected on, so their neighbours' counts and shares take in part of that weight.", "The empty d shell of Cs isn't projected on, so the other atoms' shares take in part of that weight.", "The d shell of Nd is wide enough to take in part of the neighbours' states, so its weight in the filled states can be too high.", "These states are calculated without spin–orbit coupling, which would split Cs 5p and Te 5p.", "The remaining notes are on the crystal's structure and ground state.", "Nd is calculated as trivalent, with its 4f electrons held in the core, so their moment and levels are left out. Its PAW file is pslibrary's, regenerated with an added f projector that was set by agreement with VASP.", "The gap in r²SCAN+rVV10 is typically 20 to 30% too narrow, by our tests.", "With spin–orbit coupling a gap in r²SCAN+rVV10 is usually too narrow, so it needn't be nearer the real one than the gap without.", "The ground state's values with spin–orbit coupling are our DFT code's without it, plus the changes that VASP finds in r²SCAN, since our DFT code can't add it with our PAW files that hold 4f electrons in the core."], "caution": "The crystal's structure or ground state is in some doubt; see the notes after the results.", "values": {"filled_shells": {"Cs 5p": {"electrons_per_atom": 6.0, "centre_eV": -8.43, "lower_mark_eV": -8.6, "upper_mark_eV": -8.3}, "Nd 5d": {"electrons_per_atom": 2.0, "centre_eV": null, "lower_mark_eV": null, "upper_mark_eV": -1.2}, "Zn 3d": {"electrons_per_atom": 10.0, "centre_eV": -6.86, "lower_mark_eV": -6.9, "upper_mark_eV": -6.8}, "Te 5s": {"electrons_per_atom": 1.8, "centre_eV": -10.45, "lower_mark_eV": -11.0, "upper_mark_eV": -8.4}, "Te 5p": {"electrons_per_atom": 4.8, "centre_eV": -1.76, "lower_mark_eV": -3.5, "upper_mark_eV": -0.6}}, "shares_within_0.3_eV_of_the_valence_band_top_percent": {"Te 5p": 95, "Nd 5d": 2, "Zn 3d": 1, "the rest": 2}, "shares_within_0.3_eV_of_the_conduction_band_bottom_percent": {"Nd 5d": 68, "Te 5p": 11, "Te 5s": 1, "the rest": 20}, "shares_of_the_highest_filled_state_percent": {"Te 5p": 98, "Zn 3d": 1, "the rest": 2}, "shares_of_the_lowest_empty_state_percent": {"Nd 5d": 72, "Te 5p": 8, "the rest": 20}}, "structure": {"cell": {"a": 4.471, "b": 16.694, "c": 11.918}, "sites": [["Cs", "4c", 0, 0.2574, 0.25], ["Nd", "4a", 0, 0, 0], ["Zn", "4c", 0, 0.5407, 0.25], ["Te", "4c", 0, 0.9418, 0.25], ["Te", "8f", 0, 0.3736, 0.5635]], "relaxed_in": "r²SCAN+rVV10", "starting_structure": "a measured one from the Crystallography Open Database"}, "ground_state": {"method": "r²SCAN+rVV10", "program": "our DFT code", "energy_above_hull_meV_per_atom": 0, "magnetic_order_without_4f_moments": "none"}, "notes_on_the_results": {"notes": ["Part of Nd 5d lies far down, among the s bands, which pull its lower mark down to −8.8 eV, and can pull its centre too, which comes out at −2.56 eV, so neither is given as a value.", "The highest energy at which Cs 5p holds most of the states is −8.26 eV, and the next band begins 1.25 eV above that.", "The remaining notes are on the crystal's structure and ground state.", "The ground state's band edges weren't searched for again with spin–orbit coupling, so its gap with that may be too wide."]}, "run_times": {"this_property": ["Our DFT code, r²SCAN+rVV10 single point with density of states (12 atoms, 108 k-points, 845-point k-mesh for the density of states): 61 s on 16 vCPUs (AMD EPYC)."]}}